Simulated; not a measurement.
{"formula": "CeSiO4", "space_group": "I4_1/amd", "property": "point defect", "of": {"defect": "Pr on Ce's site"}, "method": {"name": "HSE06 supercell at one k-point, with the atoms held where r²SCAN left them after a search in PBEsol, and corrected for its size, with the 4f electrons of Pr held in the core, as many as Pr³⁺ has", "program": "VASP 6.6.1, with our DFT code for the band gap and the permittivities, and pydefect 0.10.1 for the correction", "known_error": "This sort of defect wasn't checked systematically, but donors' levels deeper than 0.1 eV were 0.3 eV from measured ones on average, and anion vacancies' 0.5 eV; any level at which the 4f shell of Pr gains or loses an electron is missing, and so is any charge that needs one; it binds localised holes less deeply than our study in r²SCAN, by up to 2 eV in the widest gaps."}, "notes": ["Charges from +1 to −1 were calculated, in a supercell of 72 atoms whose images lie 9.9 Å apart. There, at one mean-value k-point, away from Γ, VASP relaxed ten defect structures with PBEsol, and then, with r²SCAN, the best at each charge that the defect held. A relaxation stops, often at its first step in the second functional, once it is predicted to gain under 4 meV more in the first or 8 meV in the second, and that gain is counted. One that runs out of steps may have up to 50 meV left. The size correction (after Kumagai and Oba) uses a static permittivity of 16 to 22 by axis.", "This Pr has no valence electron left to give once the defect's charge is −1, so at +1 the further holes are on the host's atoms. Only the nearest neighbours are listed, so longer bonds may be left out.", "The remaining notes are on the crystal's structure and ground state.", "The gap in r²SCAN is typically 20 to 30% too narrow, by our tests."], "caution": "Some of these results are doubtful; see the notes after them.", "values": {"host_band_gap_eV": 3.18, "stable_charges": [1, 0, -1], "further_charges_may_be_stable": true, "transition_levels": [{"charges": "+1/0", "above_valence_band_eV": 0.3, "below_conduction_band_eV": 2.88}, {"charges": "0/-1", "above_valence_band_eV": 0.3, "below_conduction_band_eV": 2.87}]}, "structure": {"origin_choice": 2, "cell": {"a": 6.996, "c": 6.234}, "sites": [["Ce", "4a", 0, 0.75, 0.125], ["Si", "4b", 0, 0.25, 0.375], ["O", "16h", 0, 0.0712, 0.2066]], "relaxed_in": "r²SCAN", "starting_structure": "a measured one from the Crystallography Open Database"}, "ground_state": {"method": "r²SCAN", "program": "our DFT code", "energy_above_hull_meV_per_atom": 22, "magnetic_order": "none"}, "notes_on_the_results": {"notes": ["VASP then ran HSE06 on three of the defect's structures and on the perfect cell, with the atoms held. Those are the states that were stable in r²SCAN or might become so, and the hybrid hasn't tested any other charge. The valence-band top is the perfect cell's highest level, moved by r²SCAN's step from its k-point to the true top, and the gap of 3.2 eV is HSE06's by our DFT code.", "As the Fermi level rises through the gap, the defect's charge goes from +1 to 0, then −1. (+1/0) lies 0.30 eV above the valence-band top and 2.88 eV below the conduction-band bottom. (0/−1) lies 0.30 eV above the valence-band top and 2.87 eV below the conduction-band bottom.", "Counting from the valence-band top, the study from r²SCAN's energies, in the same gap, has (0/−1) at 0.45 eV. That study's energy at a charge of 0 isn't plain r²SCAN's, whose self-interaction tends to spread a carrier. The trapped hole's energy is taken from its orbital, as calculated in the same structure without that carrier.", "At a charge of −1, it has 8 O at 2.38 to 2.49 Å, where Ce had 8 O at 2.30 to 2.42 Å. At a charge of 0, with one unpaired electron and 59% of the atoms' spin on one O, it has 8 O at 2.35 to 2.50 Å, where Ce had 8 O at 2.30 to 2.42 Å. At a charge of +1, it has 8 O at 2.30 to 2.73 Å, where Ce had 8 O at 2.30 to 2.42 Å, and one O atom has moved 2.1 Å off its site, and two O have formed a bond of 1.50 Å.", "At a charge of +1, HSE06 leaves a force of 1.2 eV/Å, net of any in the perfect cell, on an atom, so that state might gain up to some tenths of an eV by relaxing. With self-interaction taken out, the study in r²SCAN traps a hole 0.45 eV from the valence-band top, at a charge of 0. Methods can differ by half an eV or more on such a carrier, even on one structure.", "The 4f electrons of Pr are held in the core, so any band edge, level or trapping that they would bring is left out. Much of the conduction-band bottom lies on Ce, whose 4f levels r²SCAN misplaces, so the defect's levels are less sure than usual.", "No starting structure put a second hole into the first one's distortion, so a state with two may lie lower than any here, which would deepen its level or add one.", "The charge 0 is stable by only 0.01 eV, which is within this method's error, so it may not be stable at all. In the study in r²SCAN, the last hole at a charge of +1 is bound hardly more deeply, if at all, than one that traps itself in the perfect crystal, which gains perhaps 0.19 eV with its self-interaction avoided. So it may belong or pass to the host, and that charge may not be stable. HSE06 often makes so wide a gap too narrow, by a few tenths of an eV or, in the widest, by over 2 eV, so levels may lie further from one edge or both than is given, and one just inside the true gap may be missed."]}, "run_times": {"this_property": ["Our DFT code, r²SCAN single point (12 atoms, 4×4×4 k-mesh): 7 s on 4 vCPUs (Intel Xeon 6975P-C).", "Our DFT code, HSE06 single point with band energies (12 atoms, 4×4×4 k-mesh, bands at 3 k-points): 31 s on 16 vCPUs (Intel Xeon).", "Our DFT code, r²SCAN single point with band energies (12 atoms, 5×5×5 k-mesh, bands at 4 k-points): 8 s on 4 vCPUs (Intel Xeon).", "Our DFT code, r²SCAN DFPT Γ-point phonons, permittivity and Born charges with their ground state (12 atoms, 5×5×5 k-mesh, 6×6×6 k-mesh for the field's response in a reduced basis, 12×12×12 k-mesh for the sum of the electric susceptibility): 4.5 min on 16 vCPUs (Intel Xeon).", "pydefect, finite-size charge corrections, 18 runs: 2 to 3 s each on 4 vCPUs (AMD EPYC), summing to 45 s.", "Its runs, timed or not, include those on the perfect crystal, and the semilocal search for the defect's structures."]}}